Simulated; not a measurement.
{"fragment": "COH", "formula": "CHO", "face": "Mo(111)", "about": "Part of a network of reactions for the thermal atomic layer deposition of Mo on itself. The slab was cut from the crystal at rev-vdW-DF2's lattice (a = 3.149 Å), and is 9.7 Å thick, with its lowest 50% of atoms held. In rev-vdW-DF2 its surface energy is 8% above that of the lowest face that was tried, (110). In rev-vdW-DF2's tests of this slab with Cl, CO and an adatom, a finer k-mesh than the energies' moved an energy of adsorption by up to 0.03 eV (1.5%), a wider cell (where the site was the same) by 0.010 eV (0.6%), and more held layers by 0.06 eV (3.7%), where the percentages are of those energies' mean size.", "method": "Plane-wave PAW DFT. rev-vdW-DF2 made the structures and vibrations, from starts that learned potentials proposed, and r²SCAN+rVV10, optB88-vdW and RPBE are single points on those structures. optB88-vdW is close kin to rev-vdW-DF2, so their agreement shows little, and RPBE has no dispersion, so it binds large fragments too weakly. A star marks what is adsorbed. Each fragment is alone in its cell on a clean face, where a film that grows is crowded and rough. Energies are electronic, with no zero-point energy unless they say so. The slab is Mo84, with its lowest 42 atoms held, in a cell of 1.20 nm² by 25 Å, with a dipole correction. Its k-mesh is 2×2 shifted for structures and 3×3 shifted for energies, which are extrapolated from a Gaussian smearing of 0.2 eV. Each energy had a search for lower electronic states. rev-vdW-DF2's also tested for a magnet, and the other methods have spin only where it found one. Free molecules and solids were relaxed in rev-vdW-DF2 too, in cells and meshes of their own, and each method has one cutoff for them and the slab. Atoms count as bonded within 1.22 times the sum of their covalent radii plus 0.1 Å, and hollows of different stacking aren't told apart. Wavenumbers are with the slab held still, so by the reduced mass the stretch of a bond to one of its atoms is too low, by up to about half where that atom is much the lighter.", "search": "The learned potential PET-MAD relaxed 40 starts, which were made by docking it at random sites. It then tried 16 changes to the lowest. Another learned potential relaxed 96 more starts. DFT relaxed 2 of the proposed structures.", "known_errors": ["Against 9 binding energies of H, O and small molecules on Ru, Rh and Ir, derived from measurements, the mean absolute error was 0.33 eV (29% of the mean size) in rev-vdW-DF2, 0.49 (43%) in r²SCAN+rVV10, 0.33 (29%) in optB88-vdW and 0.29 (25%) in RPBE. In rev-vdW-DF2, all of them were too strong. RPBE's error is mostly that of NH₃ and two alkanes, which it binds too weakly or not at all. In rev-vdW-DF2, 7 differences between them of over 0.2 eV (0.61 on average) were 25% off, and 100% had the right sign. So rev-vdW-DF2 missed our pass mark (0.2 eV and 25%, with differences under 50% off and 85% right in sign). Trends between faces are barely tested. No measured case had a halogen, a precursor or a large ligand, or was on Mo or a compound.", "A random 75 early fragments were searched again, about three times as hard and from another seed. In rev-vdW-DF2 that found a state over 0.1 eV lower (3% of a mean formation energy) in 6 of them, by at most 0.8 eV. The larger ones among them had had about 50 to 65 starts on PET-MAD, where later ones have 112."], "formation_energy_eV": {"reaction": "CH4(g) + H2O(g) → COH* + 2.5 H2(g)", "rev-vdW-DF2": 1.08, "r²SCAN+rVV10": 1.21, "optB88-vdW": 1.14, "RPBE": 1.82, "range": "0.74 eV, 56% of their mean size (0.13 eV without RPBE)", "signs": "agree"}, "in_rev-vdW-DF2": {"bonded": "C to 4 Mo; O to 1 Mo", "bonds_to_the_slab_Å": {"C1–Mo(s)": [2.1, 2.11, 2.23, 2.24], "O2–Mo(s)": [2.33]}, "own_bonds_Å": {"C1–O2": 1.43, "O2–H3": 0.99}, "bader_charge_e": -1.03, "bader_charges_e": {"C1": -0.5, "O2": -1.06, "H3": 0.53}, "work_function_eV": {"clean": 4.27, "with_it": 4.28}, "d_band_centre_of_the_bonded_atoms_when_clean_eV": -0.17, "largest_move_of_a_slab_atom_Å": 0.22, "wavenumbers_cm-1": "168 192 357 411 448 540 909 1145 3309", "poses_and_their_eV_above_it_on_the_structures_mesh": [["C to 4 Mo; O to 1 Mo", 0.0], ["C to 4 Mo; O to 1 Mo", 0.07]], "structure_Å": "C1 0.00 0.00 0.46; O2 -0.66 0.17 1.72; H3 -1.32 -0.56 1.80; Mo(s) -0.70 -0.81 -1.36; Mo(s) 1.15 1.31 -0.70; Mo(s) -1.55 1.57 0.08; Mo(s) 1.78 -1.26 0.02"}, "run_times": ["a search for a fragment's poses with the learned potential PET-MAD (87 atoms): 267 s on 16 vCPUs (Intel Xeon).", "relaxations with a learned potential, and not DFT (87 atoms): 17 s on one shared H100.", "rev-vdW-DF2 relaxation of a slab, 3 runs (84 to 87 atoms): 71 to 336 s each on 16 vCPUs (Intel Xeon).", "rev-vdW-DF2 single point on a slab, with a search for lower electronic states, 3 runs (84 to 87 atoms): 55 to 1,681 s each on 16 vCPUs (AMD EPYC, Intel Xeon).", "r²SCAN+rVV10 single point on a slab, with a search for lower electronic states, 2 runs (84 to 87 atoms): 183 to 251 s each on 16 vCPUs (AMD EPYC).", "optB88-vdW single point on a slab, with a search for lower electronic states, 2 runs (84 to 87 atoms): 81 to 91 s each on 16 vCPUs (AMD EPYC, Intel Xeon).", "RPBE single point on a slab, with a search for lower electronic states, 2 runs (84 to 87 atoms): 71 to 168 s each on 16 vCPUs (AMD EPYC, Intel Xeon).", "rev-vdW-DF2 force constants of an adsorbate by finite differences in the DFT code (87 atoms): 1,897 s on 16 vCPUs (Intel Xeon)."]}